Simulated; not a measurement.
{"formula": "InAsO4·H2O", "space_group": "P-1", "property": "surface energy and band edges", "of": {"face": "(0 1 0)", "termination": "O, with H at 0.40 Å beneath it as cut"}, "method": {"name": "r²SCAN on a slab, with HSE06 for the band edges that are marked so", "program": "dft", "known_error": "In our tests on ten faces, ionisation energies were on average 0.4 eV off in HSE06 and 0.8 in r²SCAN, and up to 1.1 and 1.7 too low (MgO), and seven faces' affinities 0.3 and 0.4 eV off on average, and up to 0.9 and 1.2; the surface energy is untested."}, "notes": ["The cut breaks 5.4 H–O (0.98 Å) and 5.4 In–O (2.22 Å) bonds per nm², for the two new faces together.", "The slab is bare and stoichiometric. A learned potential (PET-OMat) chose its cut and starting positions, from which r²SCAN relaxed it, with its middle held. A reconstruction may have been missed.", "The remaining notes are on the crystal's structure and ground state.", "The gap in r²SCAN is typically 20 to 30% too narrow, by our tests."], "caution": "Some of these results are doubtful; see the notes after them.", "values": {"surface_energy_J_per_m2": 0.46, "ionisation_energy_eV": 7.4, "electron_affinity_eV": 4.23, "ionisation_energy_hse06_eV": 8.28, "electron_affinity_hse06_eV": 3.92, "gap_at_face_eV": 3.17, "tensile_surface_stress_averaged_over_directions_N_per_m": 1.0, "outer_atoms_move_out_from_slab_middle_A": {"O": 0.03}}, "structure": {"cell": {"a": 5.522, "b": 5.707, "c": 6.715, "alpha": 98.67, "beta": 94.57, "gamma": 107.32}, "sites": [["In", "2i", 0.1328, 0.2271, 0.219], ["H", "2i", 0.3927, 0.8622, 0.2608], ["H", "2i", 0.428, 0.8834, 0.7905], ["As", "2i", 0.2367, 0.3795, 0.7432], ["O", "2i", 0.0557, 0.262, 0.5194], ["O", "2i", 0.1453, 0.1522, 0.889], ["O", "2i", 0.1831, 0.6417, 0.8548], ["O", "2i", 0.4177, 0.0416, 0.2703], ["O", "2i", 0.4459, 0.5661, 0.2607]], "relaxed_in": "r²SCAN", "starting_structure": "a measured one from the Crystallography Open Database", "slab": {"atoms": 54, "thickness_A": 16.1, "surface_cell": {"a": 5.52, "b": 6.71, "gamma": 85.4}}}, "ground_state": {"method": "r²SCAN", "program": "dft", "energy_above_hull_meV_per_atom": 0, "magnetic_order": "none"}, "notes_on_the_results": {"notes": ["Relaxing forms new H–O bonds of 0.97 Å in place of severed ones.", "It moves H atoms by up to 2.2 Å, so the values are of a face that has rearranged, and may no longer end as it was cut.", "Another cut of this face gives 0.51 J/m²."]}, "run_times": {"this_property": ["The learned potential PET-OMat, first guess at the structure, which DFT may not use (18 atoms): 11 s on 4 vCPUs (AMD EPYC).", "The learned potential PET-OMat, screening and relaxations of candidate slabs, 3 runs (at most 128 atoms): from 2.2 min (1 face) to 12 min (13 faces) on 16 vCPUs, summing to 17 min.", "r²SCAN relaxation in a fixed cell, 8 runs (9 k-points, cell with vacuum): from 19 s (36 atoms, 7 steps) to 2.2 min (90 atoms, 8 steps) on 16 vCPUs (Intel Xeon), summing to 5.3 min.", "r²SCAN single point, 9 runs (cell with vacuum): from 13 s (54 atoms, 4 k-points) to 70 s (90 atoms, 12 k-points) on 16 vCPUs (Intel Xeon), summing to 4.1 min.", "r²SCAN single point, 6 runs: from 23 s (18 atoms, 60 k-points) to 56 s (36 atoms, 6 k-points, cell with vacuum) on 4 vCPUs (Intel Xeon), summing to 3.9 min.", "r²SCAN single point with band energies, 4 runs (cell with vacuum): from 52 s (54 atoms, 12 k-points, bands at 29 k-points) to 69 s (90 atoms, 12 k-points, bands at 20 k-points) on 16 vCPUs (Intel Xeon), summing to 3.9 min.", "r²SCAN single point with band energies, 2 runs (18 atoms, bands at 1 k-point): 14 s (30 k-points) and 19 s (48 k-points) on 4 vCPUs (Intel Xeon).", "HSE06 single point with band energies (18 atoms, 30 k-points, bands at 1 k-point): 14 s on 16 vCPUs (Intel Xeon).", "HSE06 single point, 4 runs (cell with vacuum): from 44 s (54 atoms, 4 k-points) to 90 s (36 atoms, 6 k-points) on 16 vCPUs (Intel Xeon), summing to 4.0 min.", "Together these used 9.5 vCPU-hours.", "These runs were for 4 cuts of its faces together."]}}